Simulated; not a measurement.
{"formula": "ZrTa6Sn6", "space_group": "P6/mmm", "property": "Mössbauer parameters", "of": {"nucleus": "119Sn"}, "method": {"name": "r²SCAN", "program": "dft", "known_error": "In our tests its isomer shifts missed 27 measured ones by 0.12 mm/s on average, and its splittings were typically a quarter off, and too large for tin(II)."}, "notes": ["The parameters are for atoms at rest. Velocities are for the γ ray of 23.87 keV. The splitting has the sign of eQVzz, for the excited level's tabulated quadrupole moment Q of −132 mb (Stone, IAEA, INDC(NDS)-0833, 2021). A site's number counts its element's sites in the structure's order.", "The isomer shift is against CaSnO₃ or SnO₂, from the density at the nucleus by a straight line that is fitted to the measured shifts of 27 sites. How well it ranks similar crystals hasn't been tested.", "Spin–orbit coupling is left out, which can move the gradients at and beside Ta and Sn. In our tests it moved some heavy elements' by next to nothing, and Bi's in Bi₂Se₃ by over half."], "values": {"sites": {"Sn1": {"isomer_shift_mm_per_s": 1.58, "quadrupole_splitting_mm_per_s": 1.61, "Vzz_1e21_V_per_m2": -19.4, "asymmetry": 0, "Vzz_axis": "along c"}, "Sn2": {"isomer_shift_mm_per_s": 1.8, "quadrupole_splitting_mm_per_s": 1.88, "Vzz_1e21_V_per_m2": -22.7, "asymmetry": 0, "Vzz_axis": "along c"}, "Sn3": {"isomer_shift_mm_per_s": 1.66, "quadrupole_splitting_mm_per_s": -1.46, "Vzz_1e21_V_per_m2": 17.6, "asymmetry": 0, "Vzz_axis": "along c (towards a neighbouring Zr)"}}, "mean_isomer_shift_mm_per_s": 1.68}, "structure": {"cell": {"a": 5.709, "c": 9.58}, "sites": [["Zr", "1a", 0, 0, 0], ["Ta", "6i", 0.5, 0, 0.2483], ["Sn", "2c", "1/3", "2/3", 0], ["Sn", "2d", "1/3", "2/3", 0.5], ["Sn", "2e", 0, 0, 0.3212]], "relaxed_in": "r²SCAN", "starting_structure": "a guess, made by putting other elements into another crystal's structure, and relaxing or resizing it with learned potentials"}, "ground_state": {"method": "r²SCAN", "program": "dft", "energy_above_hull_meV_per_atom": 0, "magnetic_order": "none"}, "notes_on_the_results": {"notes": ["By Löwdin's projections, Sn1's valence shell holds 1.30 s and 3.00 p electrons, of which the p orbital along the axis of Vzz holds 1.10 electrons, and the two across it 0.95 each on average; Sn2's valence shell holds 1.35 s and 2.76 p electrons, of which the p orbital along the axis of Vzz holds 1.08 electrons, and the two across it 0.84 each on average; Sn3's valence shell holds 1.36 s and 2.93 p electrons, of which the p orbital along the axis of Vzz holds 0.87 electrons, and the two across it 1.03 each on average. These counts move charge from anions to cations, so they compare only between sites with like neighbours, and to about 0.03 electron. In our tests such counts followed large changes of a gradient, but not always those of about 10%. In a few test crystals an s electron was worth about +3.6 mm/s of shift, and a p electron −0.4.", "The remaining notes are on the crystal's structure and ground state.", "Spin–orbit coupling takes the ground state's density of states at the Fermi level from 0.39 to 0.30 per eV per atom."]}, "run_times": {"this_property": ["r²SCAN single point with electric field gradients (13 atoms, 847 k-points): 13 s on 16 vCPUs (AMD EPYC).", "r²SCAN single point with electric field gradients (13 atoms, 486 k-points): 27 s on 4 vCPUs (AMD EPYC).", "r²SCAN single point (13 atoms, 486 k-points): 38 s on 4 vCPUs (AMD EPYC).", "Together these used 7.8 vCPU-minutes."]}}